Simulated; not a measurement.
{"material": "Sb(0001) on TaB(111) (CrB structure)", "family": "metal films on borides", "design": {"metal": "Sb(0001)", "substrate": "TaB(111)"}, "interface": "Sb(0001) on TaB(111) (CrB structure)", "metal_structure": "α-arsenic", "model": "A clean film on a clean face, at 0 K. It is strained to a common cell with at least six of its atoms to a layer, and never to a smaller one or a multiple of that, even where the two lattices match, so it usually meets the face at many different sites. The work of adhesion is the work to part them, or twice the metal's surface energy if that is less. The contact angle follows from it by the Young–Dupré equation.", "method": "r²SCAN+rVV10 with PAW at 450 eV, in the DFT code. The learned potential PET-MAD searched for the face's reconstruction and the film's placing, and DFT relaxed the lowest that it found, with the ceramic's lower half held and the film's outer layers rigid. There is no dipole correction. Each material's crystal and surface energy, and an insulator's band edges, were calculated once beforehand, and aren't among this design's timed runs.", "check_against_measurements": {"summary": "The work of adhesion was compared with published wetting, mostly read at second hand (Samsonov 1973, Passerone 2006 and 2007, and others). Nearly all is of liquid drops, whose works were divided by 0.78, the median ratio of the liquids' measured tensions to the calculated surface energies. On 18 pairs, changes were 1.21 J/m² off, against 1.36 for predicting none. All 18 were calculated to wet fully, though 13 were measured at over 90°, perhaps on oxidised faces. Each value is then twice the metal's surface energy, whatever the substrate. With one disputed pair, Cu on TiB₂, the method is no better than predicting no change. The height is unchecked. Those pairs are all on TiB₂, ZrB₂ and HfB₂, so the other borides are unchecked, as are films of Sb, Bi and compounds.", "properties": {"work of adhesion": {"bar": "missed, with an error in a change of 1.21 J/m² where at most 0.45 was allowed, and 55% of signs right where 80% were needed", "least_change_taken_as_resolved": "1.3 J/m²"}}}, "work_of_adhesion_J_per_m2": 0.6, "work_to_part_J_per_m2": 1.42, "work_to_part_before_sides_relax_J_per_m2": 1.88, "work_to_part_by_PET_MAD_J_per_m2": 1.3, "given_back_as_sides_relax_J_per_m2": {"film": 0.33, "ceramic": 0.13}, "contact_angle_degrees": 0, "metal_surface_energy_J_per_m2": 0.3, "ceramic_surface_energy_mean_of_both_faces_J_per_m2": 3.65, "first_layer_above_highest_ceramic_atom_angstrom": 2.18, "first_layer_to_nearest_ceramic_atom": {"Sb–B": {"least_angstrom": 2.35, "mean_angstrom": 2.81, "film_atoms": 6, "film_atoms_near_the_least": 2, "near_means_within_angstrom": 0.35}, "Sb–Ta": {"least_angstrom": 2.79, "mean_angstrom": 2.87, "film_atoms": 6, "film_atoms_near_the_least": 6, "near_means_within_angstrom": 0.35}}, "in_the_top_angstrom_of_a_cell_of_the_bare_face": "2 B and 2 Ta", "area_angstrom2": 101.7, "film_principal_strains": [0.0634, -0.0171], "angle_as_laid_between_film_shortest_in_plane_bond_and_face_shortest_repeat_degrees": 0.0, "k_mesh": [6, 1, 1], "crystals": ["TaB is indexed in Cmcm, with a = 3.272 Å, b = 8.666 Å, c = 3.150 Å, as DFT relaxed it. It started from the Crystallography Open Database's entry 2310099, which PET-MAD relaxed first.", "Sb is indexed in R-3m, with a = 4.328 Å, c = 11.344 Å, as DFT relaxed it. It started from the Crystallography Open Database's entry 9009655, which PET-MAD relaxed first."], "structure_relaxed_by_PET_MAD": {"cell_angstrom": [[1.156, 4.393, 0.0], [-22.003, 4.393, 0.0], [0.0, 0.0, 29.521]], "elements": ["B", "B", "B", "B", "B", "Ta", "Ta", "Ta", "Ta", "Ta", "Ta", "Ta", "Ta", "Ta", "Ta", "B", "B", "B", "B", "B", "B", "B", "B", "B", "B", "Ta", "Ta", "Ta", "Ta", "Ta", "Ta", "Ta", "Ta", "Ta", "Ta", "B", "B", "B", "B", "B", "B", "B", "B", "B", "B", "Ta", "Ta", "Ta", "Ta", "Ta", "Ta", "Ta", "Ta", "Ta", "Ta", "B", "B", "B", "B", "B", "B", "B", "B", "B", "B", "Ta", "Ta", "Ta", "Ta", "Ta", "Ta", "Ta", "Ta", "Ta", "Ta", "B", "B", "B", "B", "B", "Sb", "Sb", "Sb", "Sb", "Sb", "Sb", "Sb", "Sb", "Sb", "Sb", "Sb", "Sb", "Sb", "Sb", "Sb", "Sb", "Sb", "Sb", "Sb", "Sb", "Sb", "Sb", "Sb", "Sb", "Sb", "Sb", "Sb", "Sb", "Sb", "Sb", "Sb", "Sb", "Sb", "Sb", "Sb", "Sb"], "positions_angstrom": [[-3.413, 3.931, 5.5], [-8.044, 3.931, 5.5], [-12.676, 3.931, 5.5], [-17.308, 3.931, 5.5], [-20.784, 8.323, 5.5], [0.015, 1.878, 5.654], [-4.616, 1.878, 5.654], [-9.248, 1.878, 5.654], [-12.724, 6.27, 5.654], [-17.356, 6.27, 5.654], [-1.126, 4.546, 6.122], [-5.758, 4.546, 6.122], [-10.39, 4.546, 6.122], [-15.021, 4.546, 6.122], [-19.653, 4.546, 6.122], [-2.376, 2.531, 6.036], [-7.007, 2.531, 6.036], [-11.639, 2.531, 6.036], [-15.115, 6.923, 6.036], [-19.746, 6.923, 6.036], [-3.39, 1.636, 7.627], [-8.022, 1.636, 7.627], [-11.498, 6.029, 7.627], [-16.129, 6.029, 7.627], [-20.761, 6.029, 7.627], [-3.495, 4.016, 7.821], [-8.126, 4.016, 7.821], [-12.758, 4.016, 7.821], [-17.39, 4.016, 7.821], [-20.866, 8.408, 7.821], [-1.14, 2.262, 8.265], [-5.771, 2.262, 8.265], [-10.403, 2.262, 8.265], [-13.879, 6.654, 8.265], [-18.511, 6.654, 8.265], [-1.254, 4.64, 8.452], [-5.886, 4.64, 8.452], [-10.518, 4.64, 8.452], [-15.149, 4.64, 8.452], [-19.781, 4.64, 8.452], [-2.221, 3.753, 9.844], [-6.857, 3.752, 9.852], [-11.49, 3.751, 9.843], [-16.122, 3.748, 9.855], [-19.604, 8.15, 9.843], [-3.484, 1.737, 10.032], [-8.121, 1.735, 10.026], [-11.602, 6.127, 10.04], [-16.226, 6.125, 10.038], [-20.876, 6.133, 10.025], [0.025, 4.374, 10.453], [-4.608, 4.375, 10.432], [-9.239, 4.379, 10.446], [-13.869, 4.371, 10.458], [-18.506, 4.38, 10.449], [-1.236, 2.361, 10.671], [-5.874, 2.361, 10.645], [-10.509, 2.358, 10.645], [-13.978, 6.75, 10.669], [-18.612, 6.766, 10.644], [-2.186, 1.486, 12.098], [-6.852, 1.456, 12.148], [-10.321, 5.867, 12.132], [-14.95, 5.863, 12.122], [-19.586, 5.882, 11.949], [-2.351, 3.854, 12.2], [-6.964, 3.837, 12.205], [-11.59, 3.839, 12.193], [-16.254, 3.835, 12.217], [-19.717, 8.238, 12.215], [0.016, 2.096, 12.756], [-4.619, 2.108, 12.64], [-9.246, 2.105, 12.626], [-12.724, 6.506, 12.684], [-17.368, 6.484, 12.645], [-0.029, 4.483, 12.747], [-4.677, 4.499, 12.718], [-9.328, 4.468, 12.778], [-14.02, 4.494, 12.762], [-18.587, 4.498, 12.754], [-1.769, 4.162, 14.95], [-18.469, 10.252, 14.459], [-8.684, 5.643, 15.194], [-4.472, 7.276, 15.158], [-15.805, 7.295, 15.012], [-11.65, 8.686, 14.813], [0.392, 5.978, 15.631], [-18.186, 7.98, 16.491], [-6.954, 7.614, 16.652], [-4.017, 4.729, 16.709], [-14.031, 9.289, 16.505], [-11.08, 6.243, 16.665], [-2.145, 6.62, 18.729], [0.944, 3.692, 18.729], [-9.479, 8.085, 18.729], [-6.39, 5.156, 18.729], [-16.813, 9.549, 18.729], [-13.724, 6.62, 18.729], [-1.5, 4.18, 20.239], [-19.258, 10.037, 20.239], [-8.835, 5.644, 20.239], [-4.59, 7.108, 20.239], [-16.169, 7.108, 20.239], [-11.924, 8.573, 20.239], [0.3, 6.132, 22.51], [-18.614, 7.596, 22.51], [-7.034, 7.596, 22.51], [-3.945, 4.668, 22.51], [-14.368, 9.061, 22.51], [-11.279, 6.132, 22.51], [-2.145, 6.62, 24.021], [0.944, 3.692, 24.021], [-9.479, 8.085, 24.021], [-6.39, 5.156, 24.021], [-16.813, 9.549, 24.021], [-13.724, 6.62, 24.021]]}, "structure_relaxed_by_DFT": {"cell_angstrom": [[1.156, 4.393, 0.0], [-22.003, 4.393, 0.0], [0.0, 0.0, 29.521]], "elements": ["B", "B", "B", "B", "B", "Ta", "Ta", "Ta", "Ta", "Ta", "Ta", "Ta", "Ta", "Ta", "Ta", "B", "B", "B", "B", "B", "B", "B", "B", "B", "B", "Ta", "Ta", "Ta", "Ta", "Ta", "Ta", "Ta", "Ta", "Ta", "Ta", "B", "B", "B", "B", "B", "B", "B", "B", "B", "B", "Ta", "Ta", "Ta", "Ta", "Ta", "Ta", "Ta", "Ta", "Ta", "Ta", "B", "B", "B", "B", "B", "B", "B", "B", "B", "B", "Ta", "Ta", "Ta", "Ta", "Ta", "Ta", "Ta", "Ta", "Ta", "Ta", "B", "B", "B", "B", "B", "Sb", "Sb", "Sb", "Sb", "Sb", "Sb", "Sb", "Sb", "Sb", "Sb", "Sb", "Sb", "Sb", "Sb", "Sb", "Sb", "Sb", "Sb", "Sb", "Sb", "Sb", "Sb", "Sb", "Sb", "Sb", "Sb", "Sb", "Sb", "Sb", "Sb", "Sb", "Sb", "Sb", "Sb", "Sb", "Sb"], "positions_angstrom": [[-3.413, 3.931, 5.5], [-8.044, 3.931, 5.5], [-12.676, 3.931, 5.5], [-17.308, 3.931, 5.5], [-20.784, 8.323, 5.5], [0.015, 1.878, 5.654], [-4.616, 1.878, 5.654], [-9.248, 1.878, 5.654], [-12.724, 6.27, 5.654], [-17.356, 6.27, 5.654], [-1.126, 4.546, 6.122], [-5.758, 4.546, 6.122], [-10.39, 4.546, 6.122], [-15.021, 4.546, 6.122], [-19.653, 4.546, 6.122], [-2.376, 2.531, 6.036], [-7.007, 2.531, 6.036], [-11.639, 2.531, 6.036], [-15.115, 6.923, 6.036], [-19.746, 6.923, 6.036], [-3.39, 1.636, 7.627], [-8.022, 1.636, 7.627], [-11.498, 6.029, 7.627], [-16.129, 6.029, 7.627], [-20.761, 6.029, 7.627], [-3.495, 4.016, 7.821], [-8.126, 4.016, 7.821], [-12.758, 4.016, 7.821], [-17.39, 4.016, 7.821], [-20.866, 8.408, 7.821], [-1.14, 2.262, 8.265], [-5.771, 2.262, 8.265], [-10.403, 2.262, 8.265], [-13.879, 6.654, 8.265], [-18.511, 6.654, 8.265], [-1.254, 4.64, 8.452], [-5.886, 4.64, 8.452], [-10.518, 4.64, 8.452], [-15.149, 4.64, 8.452], [-19.781, 4.64, 8.452], [-2.232, 3.758, 9.839], [-6.863, 3.745, 9.836], [-11.501, 3.752, 9.841], [-16.124, 3.746, 9.841], [-19.61, 8.148, 9.845], [-3.504, 1.747, 10.026], [-8.137, 1.739, 10.019], [-11.616, 6.132, 10.037], [-16.244, 6.125, 10.029], [-20.894, 6.137, 10.026], [0.014, 4.384, 10.459], [-4.628, 4.386, 10.436], [-9.249, 4.385, 10.439], [-13.883, 4.384, 10.459], [-18.515, 4.388, 10.443], [-1.262, 2.372, 10.684], [-5.891, 2.375, 10.643], [-10.522, 2.367, 10.643], [-13.985, 6.756, 10.659], [-18.628, 6.779, 10.637], [-2.238, 1.505, 12.132], [-6.902, 1.475, 12.178], [-10.349, 5.855, 12.126], [-14.988, 5.865, 12.128], [-19.589, 5.883, 11.944], [-2.379, 3.884, 12.201], [-6.994, 3.844, 12.164], [-11.588, 3.843, 12.185], [-16.26, 3.822, 12.198], [-19.719, 8.251, 12.224], [-0.005, 2.089, 12.758], [-4.672, 2.135, 12.66], [-9.295, 2.109, 12.638], [-12.744, 6.515, 12.687], [-17.366, 6.484, 12.629], [-0.067, 4.512, 12.766], [-4.715, 4.511, 12.721], [-9.327, 4.456, 12.758], [-14.039, 4.497, 12.743], [-18.585, 4.508, 12.746], [-1.815, 4.018, 14.944], [-18.469, 10.331, 14.407], [-8.619, 5.853, 15.311], [-4.409, 7.253, 15.232], [-15.855, 7.399, 15.02], [-11.717, 8.635, 14.766], [0.358, 5.853, 15.643], [-18.227, 8.045, 16.511], [-6.84, 7.786, 16.704], [-3.982, 4.754, 16.783], [-14.025, 9.396, 16.478], [-11.013, 6.249, 16.755], [-2.113, 6.659, 18.683], [0.976, 3.731, 18.683], [-9.447, 8.123, 18.683], [-6.358, 5.195, 18.683], [-16.782, 9.587, 18.683], [-13.692, 6.659, 18.683], [-1.469, 4.219, 20.193], [-19.226, 10.076, 20.193], [-8.803, 5.683, 20.193], [-4.558, 7.147, 20.193], [-16.137, 7.147, 20.193], [-11.892, 8.611, 20.193], [0.332, 6.171, 22.464], [-18.582, 7.635, 22.464], [-7.003, 7.635, 22.464], [-3.914, 4.707, 22.464], [-14.337, 9.099, 22.464], [-11.248, 6.171, 22.464], [-2.113, 6.659, 23.974], [0.976, 3.731, 23.974], [-9.447, 8.123, 23.974], [-6.358, 5.195, 23.974], [-16.782, 9.587, 23.974], [-13.692, 6.659, 23.974]]}, "work_of_adhesion_is_capped": "The calculated work to part is larger than the metal's own work of cohesion, so the work of adhesion is the latter. The work to part is the interface's, and a margin of under about 0.1 J/m² doesn't settle which would break first.", "run_times": ["search of a film's placings with PET-MAD (116 atoms): 132 s on 16 vCPUs (AMD EPYC).", "r²SCAN+rVV10 relaxation of a slab, 5 runs (36 to 116 atoms): 40 to 210 s each on 16 vCPUs (AMD EPYC, Intel Xeon)."]}